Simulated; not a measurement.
{"material": "amorphous SiO₂/largely crystalline HfO₂ with an oxide layer of 75% Tb and 25% Ca", "family": "dipole layers between amorphous silica and largely crystalline hafnia", "design": {"dopant": "Tb", "codopant": "Ca", "share": 25}, "added_cations_1e14_per_cm2": {"Ca": 1.81, "Tb": 5.44}, "method": "Learned potentials made this structure. NEP89 quenched the two films, and PET-MAD relaxed them, and then, with every mass set to 25 u, melted the middle of the stack at 5000 K, held it at 3200 K for 4.5 ps, cooled it to 1400 K in 9 ps and then to 100 K, and relaxed it. r²SCAN in our DFT code at 500 eV (PAW, Γ point, dipole correction) then relaxed it for up to 12 steps, towards 0.12 eV/Å. Atoms tagged 0 stayed where the potentials put them, and those tagged 2 moved as one body. The undoped stacks' and crystalline oxides' values were calculated beforehand in our DFT code, with the same PAW files. A threshold shift is the vacuum step of a blank, which is the same stack with a layer of HfO₂, less this stack's. The learned potential is poor for open 4f shells, so it melted Y in place of Tb, and only the DFT relaxation tells the two apart. There Tb is trivalent, with its 4f electrons held in the core, so their levels are left out of the gap.", "check_against_measurements": "This method missed its check: for six elements, differences between mean shifts were 0.32 V off, where 0.25 was allowed and predicting no change gives 0.44. That supports a large change's direction, and not its size. The other quantities are unchecked. No measured shift was compared for Ca. No measured shift was compared for Tb.", "limits": "There is no silicon channel, gate metal or fixed charge, and the layer was put at the interface by hand. The potentials have no explicit long-range electrostatics. PET-MAD's energies favour large dipoles more than r²SCAN's do, so it probably exaggerates differences between layers. The slab's free faces can set its gap. The melt's height is fixed by an assumed volume for each oxide, which the added thickness mostly repeats.", "note": "This is one small glass. Its step scatters from glass to glass by 0.6 to 1.2 V, depending on the layer, so only the mean of many is a prediction. A state's shares are as our DFT code divides it among the atoms, and another division would give other shares.", "caution": "Some of these results are doubtful; see the notes after them.", "zero_of_the_shifts": "The blank only adds HfO₂ to HfO₂, which should shift nothing, yet its vacuum step lies 0.26 ± 0.05 V from that of the stack with no layer, for an unknown cause. So the zero of these shifts is unsure by about that much, and those from the blank were mostly more negative than the measured ones.", "threshold_shift_of_all_cells_V": {"mean": -0.544, "standard_error": 0.074, "cells": 127, "mean_from_the_stack_with_no_layer": -0.282}, "r2SCAN": {"vacuum_step_hafnia_less_silica_eV": -0.004, "slab_gap_eV": 3.93, "highest_filled_state_shares": {"O": 0.94, "Si": 0.0, "Hf": 0.06, "Tb": 0.0, "Ca": 0.0}, "lowest_empty_state_shares": {"O": 0.68, "Si": 0.25, "Hf": 0.01, "Tb": 0.01, "Ca": 0.05}, "threshold_shift_V": -0.73, "largest_force_left_eV_per_angstrom": 0.089, "dopants": {"Ca": {"effective_coordination_number": 3.79, "oxygen_bond_angstrom": 2.349, "share_of_its_oxygens_on_Si": 1.0, "share_of_its_oxygens_on_Hf": 0.12}, "Tb": {"effective_coordination_number": 5.73, "oxygen_bond_angstrom": 2.298, "share_of_its_oxygens_on_Si": 0.38, "share_of_its_oxygens_on_Hf": 0.76}}, "Si_O_Si_bridges": 40, "oxygens_on_one_Si": 16, "O_O_bonds": 0}, "structure_from_the_learned_potentials": {"cell_angstrom": [10.5, 10.5, 29.0], "elements": "O O Si O O O O O O O Si O O O Si Si O O Si Si O O Si Si O O Si O Si Si O Si Si Si Si Si O Si Si O Si O Si O O O O O Si O O O O O O Si O O O O O O O Si O O Si O O O O O O Hf Hf Hf O O O Hf O O O O O Hf O O O Hf Hf Hf O O O Hf O O O O O Hf O O O O O O O Hf O O O O Hf O Hf O O Hf Hf O O O Hf O O O O O Hf O Hf Hf Hf Hf O Hf O O O Hf O Hf Tb Ca O Tb O O Tb Ca O O O O O Tb Tb O O Tb O", "tags": "1010001011010010111101101000001110001111111110101111000010000010000101112211222121112211111212222121121221212212111112122111222222211112111222211111111111111111111", "positions_angstrom": [[8.525, 9.132, 9.978], [10.096, 2.97, 6.103], [1.374, 9.702, 11.399], [10.276, 7.886, 8.227], [8.275, 9.634, 7.583], [0.673, 5.413, 7.345], [7.948, 5.333, 10.767], [6.567, 9.819, 5.438], [1.0, 6.1, 9.732], [1.922, 0.181, 12.54], [7.968, 6.648, 6.452], [8.252, 3.574, 12.882], [10.433, 0.871, 7.648], [6.603, 4.826, 8.444], [5.008, 5.049, 12.116], [10.237, 1.318, 6.093], [1.018, 0.522, 15.941], [9.268, 7.8, 15.087], [5.296, 8.574, 13.772], [1.125, 4.859, 10.771], [8.426, 7.992, 5.596], [3.664, 1.788, 11.04], [7.957, 5.054, 12.4], [3.906, 7.888, 8.002], [2.169, 8.253, 11.421], [9.047, 0.356, 5.469], [1.273, 0.52, 8.479], [5.052, 3.951, 6.623], [8.095, 9.594, 5.97], [8.754, 8.41, 8.535], [5.597, 4.151, 10.826], [3.745, 7.859, 11.185], [3.103, 2.566, 9.776], [2.573, 0.771, 5.939], [4.541, 2.48, 7.074], [5.128, 10.182, 6.104], [4.567, 8.723, 12.291], [4.762, 2.76, 14.144], [9.056, 10.347, 10.976], [7.979, 0.497, 11.978], [6.956, 4.366, 9.927], [4.126, 6.288, 11.527], [10.219, 1.37, 16.204], [2.498, 3.998, 10.392], [1.131, 5.467, 12.256], [2.347, 10.496, 7.375], [7.732, 2.909, 10.021], [4.578, 6.407, 7.853], [9.409, 2.807, 9.89], [10.448, 3.656, 10.843], [6.874, 8.703, 13.527], [9.64, 1.209, 10.157], [7.896, 7.128, 8.021], [5.435, 1.147, 6.785], [3.135, 2.264, 6.277], [9.962, 4.317, 7.066], [5.92, 1.88, 13.377], [4.354, 2.448, 8.68], [2.32, 7.533, 7.764], [6.473, 6.124, 6.095], [8.878, 5.3, 6.342], [1.109, 0.936, 5.258], [4.105, 8.249, 9.617], [0.96, 6.769, 8.239], [9.624, 3.639, 8.512], [4.681, 8.892, 6.989], [5.628, 5.337, 7.246], [1.79, 1.975, 9.023], [3.78, 10.468, 5.179], [10.271, 9.559, 11.744], [8.85, 0.424, 15.864], [1.342, 10.056, 9.773], [5.747, 5.666, 21.81], [7.002, 2.164, 23.391], [0.321, 6.765, 13.674], [4.655, 2.241, 19.476], [8.47, 5.668, 21.997], [5.748, 2.164, 21.809], [5.71, 0.415, 23.766], [4.704, 7.741, 16.612], [5.708, 7.421, 23.766], [4.45, 0.135, 20.214], [4.607, 3.449, 17.881], [2.919, 8.76, 16.919], [0.455, 3.916, 23.758], [9.586, 7.416, 22.284], [6.907, 8.117, 16.309], [9.853, 7.381, 20.199], [9.853, 3.749, 20.114], [6.253, 4.245, 17.028], [8.634, 9.072, 16.63], [7.004, 9.163, 23.391], [9.568, 0.714, 20.187], [3.222, 2.167, 22.006], [5.75, 9.161, 21.808], [9.584, 3.916, 22.283], [0.456, 0.416, 23.759], [10.326, 8.639, 17.606], [8.472, 9.165, 21.998], [2.775, 1.785, 19.094], [7.551, 5.394, 15.77], [4.334, 7.419, 22.296], [8.167, 9.691, 18.534], [8.151, 7.414, 23.814], [2.896, 3.916, 23.818], [3.299, 6.17, 16.902], [5.708, 3.918, 23.766], [1.231, 10.302, 19.351], [8.149, 3.916, 23.81], [1.747, 9.165, 23.391], [7.118, 4.39, 19.104], [0.454, 7.416, 23.759], [1.51, 8.099, 14.465], [9.938, 2.519, 15.062], [6.257, 6.075, 19.822], [4.463, 4.132, 20.244], [0.926, 1.949, 19.556], [0.498, 5.66, 21.802], [7.104, 7.768, 19.945], [1.748, 5.664, 23.39], [7.003, 5.666, 23.391], [4.326, 7.011, 20.063], [6.445, 1.236, 19.159], [7.846, 3.028, 16.988], [9.585, 0.417, 22.285], [3.22, 9.169, 22.005], [2.896, 0.417, 23.821], [3.22, 5.668, 22.004], [0.495, 2.164, 21.804], [8.151, 0.415, 23.813], [4.336, 0.417, 22.297], [4.621, 9.488, 14.911], [7.418, 7.024, 14.616], [9.999, 9.278, 19.505], [6.323, 9.639, 19.611], [4.336, 3.919, 22.294], [1.813, 4.238, 19.246], [3.411, 5.415, 18.812], [5.138, 8.994, 18.213], [0.497, 9.161, 21.804], [8.468, 2.165, 21.997], [1.749, 2.166, 23.39], [2.894, 7.416, 23.819], [0.309, 5.587, 19.595], [8.029, 1.699, 13.947], [2.177, 2.468, 12.691], [5.539, 6.108, 17.879], [2.52, 10.112, 14.807], [3.438, 1.871, 14.364], [10.278, 2.033, 17.749], [8.239, 2.452, 19.086], [5.897, 1.491, 11.209], [5.184, 7.114, 14.591], [0.558, 5.568, 15.111], [10.221, 5.676, 17.728], [6.411, 5.549, 12.837], [8.823, 6.209, 13.118], [1.293, 7.147, 16.697], [9.462, 4.414, 16.193], [1.889, 6.886, 19.044], [5.487, 3.538, 15.314], [3.05, 9.092, 19.188], [4.212, 3.978, 13.033]]}, "structure_after_r2SCAN": {"cell_angstrom": [10.5, 10.5, 29.0], "elements": "O O Si O O O O O O O Si O O O Si Si O O Si Si O O Si Si O O Si O Si Si O Si Si Si Si Si O Si Si O Si O Si O O O O O Si O O O O O O Si O O O O O O O Si O O Si O O O O O O Hf Hf Hf O O O Hf O O O O O Hf O O O Hf Hf Hf O O O Hf O O O O O Hf O O O O O O O Hf O O O O Hf O Hf O O Hf Hf O O O Hf O O O O O Hf O Hf Hf Hf Hf O Hf O O O Hf O Hf Tb Ca O Tb O O Tb Ca O O O O O Tb Tb O O Tb O", "tags": "1010001011010010111101101000001110001111111110101111000010000010000101112211222121112211111212222121121221212212111112122111222222211112111222211111111111111111111", "positions_angstrom": [[8.529, 9.138, 9.971], [10.096, 2.97, 6.103], [1.36, 9.759, 11.355], [10.276, 7.886, 8.227], [8.275, 9.634, 7.583], [0.673, 5.413, 7.345], [8.127, 5.322, 10.582], [6.567, 9.819, 5.438], [0.916, 6.16, 9.738], [1.94, 0.296, 12.407], [7.968, 6.648, 6.452], [8.452, 3.773, 12.85], [10.433, 0.871, 7.648], [6.603, 4.826, 8.444], [5.18, 5.231, 12.059], [10.237, 1.318, 6.093], [1.282, 0.577, 15.645], [9.587, 8.061, 14.618], [5.524, 8.758, 13.44], [1.202, 4.849, 10.646], [8.426, 7.992, 5.596], [3.619, 1.992, 11.099], [8.174, 5.195, 12.216], [3.906, 7.888, 8.002], [2.144, 8.262, 11.407], [9.047, 0.356, 5.469], [1.273, 0.52, 8.479], [5.052, 3.951, 6.623], [8.095, 9.594, 5.97], [8.754, 8.41, 8.535], [5.679, 4.285, 10.796], [3.751, 7.96, 11.135], [3.093, 2.626, 9.761], [2.573, 0.771, 5.939], [4.541, 2.48, 7.074], [5.128, 10.182, 6.104], [4.55, 8.98, 12.117], [4.855, 2.853, 13.858], [9.033, 10.365, 10.995], [7.958, 0.588, 11.91], [7.027, 4.357, 9.893], [4.253, 6.453, 11.5], [10.588, 1.583, 15.768], [2.546, 4.15, 10.034], [1.366, 5.385, 12.136], [2.347, 10.496, 7.375], [7.763, 2.885, 10.001], [4.578, 6.407, 7.853], [9.449, 2.783, 9.888], [10.555, 3.617, 10.795], [7.043, 8.729, 12.955], [9.698, 1.188, 10.137], [7.896, 7.128, 8.021], [5.435, 1.147, 6.785], [3.135, 2.264, 6.277], [9.962, 4.317, 7.066], [5.86, 1.924, 12.98], [4.354, 2.448, 8.68], [2.32, 7.533, 7.764], [6.473, 6.124, 6.095], [8.878, 5.3, 6.342], [1.109, 0.936, 5.258], [4.088, 8.334, 9.572], [0.96, 6.769, 8.239], [9.624, 3.639, 8.512], [4.681, 8.892, 6.989], [5.628, 5.337, 7.246], [1.803, 1.953, 9.025], [3.78, 10.468, 5.179], [10.276, 9.548, 11.728], [9.162, 0.715, 15.477], [1.341, 10.011, 9.727], [6.059, 5.898, 21.295], [7.314, 2.396, 22.877], [0.63, 7.025, 13.258], [4.967, 2.464, 18.947], [8.782, 5.901, 21.482], [6.06, 2.397, 21.295], [6.022, 0.648, 23.252], [5.038, 7.949, 16.231], [6.02, 7.653, 23.251], [4.778, 0.387, 19.713], [4.882, 3.707, 17.357], [3.252, 8.961, 16.521], [0.767, 4.149, 23.243], [9.898, 7.649, 21.77], [7.266, 8.379, 15.862], [10.149, 7.603, 19.694], [10.125, 3.987, 19.617], [6.582, 4.451, 16.581], [9.002, 9.326, 16.175], [7.316, 9.395, 22.877], [9.873, 0.958, 19.676], [3.534, 2.4, 21.491], [6.062, 9.394, 21.293], [9.896, 4.149, 21.769], [0.768, 0.648, 23.244], [10.64, 8.83, 17.172], [8.784, 9.398, 21.483], [3.101, 2.011, 18.555], [7.804, 5.596, 15.315], [4.646, 7.652, 21.781], [8.492, 9.935, 18.067], [8.463, 7.647, 23.3], [3.208, 4.149, 23.303], [3.624, 6.367, 16.486], [6.02, 4.151, 23.252], [1.552, 10.547, 18.89], [8.461, 4.149, 23.295], [2.059, 9.398, 22.876], [7.426, 4.552, 18.516], [0.766, 7.649, 23.244], [1.846, 8.272, 14.145], [10.528, 2.723, 14.603], [6.584, 6.283, 19.319], [4.803, 4.359, 19.729], [1.27, 2.208, 19.08], [0.81, 5.893, 21.287], [7.404, 7.977, 19.454], [2.06, 5.897, 22.875], [7.315, 5.899, 22.876], [4.652, 7.22, 19.551], [6.742, 1.471, 18.594], [8.163, 3.15, 16.34], [9.897, 0.65, 21.771], [3.532, 9.401, 21.491], [3.207, 0.65, 23.306], [3.532, 5.9, 21.489], [0.806, 2.397, 21.289], [8.463, 0.648, 23.298], [4.648, 0.65, 21.782], [5.051, 9.739, 14.623], [7.734, 7.272, 14.208], [10.328, 9.513, 19.041], [6.664, 9.881, 19.141], [4.648, 4.151, 21.78], [2.099, 4.424, 18.815], [3.692, 5.606, 18.367], [5.478, 9.23, 17.778], [0.809, 9.394, 21.289], [8.78, 2.398, 21.482], [2.061, 2.398, 22.875], [3.206, 7.649, 23.304], [0.588, 5.809, 19.118], [7.81, 2.11, 14.075], [1.849, 2.642, 12.892], [5.904, 6.327, 17.384], [2.865, 10.262, 14.527], [3.51, 2.084, 14.251], [10.616, 2.317, 17.277], [8.598, 2.614, 18.539], [5.858, 1.343, 10.969], [5.397, 7.313, 14.256], [0.861, 5.83, 14.693], [10.492, 5.866, 17.255], [6.648, 5.741, 12.646], [9.117, 6.38, 12.766], [1.607, 7.334, 16.272], [9.796, 4.628, 15.662], [2.188, 7.073, 18.607], [5.98, 3.317, 14.933], [3.371, 9.308, 18.768], [4.379, 4.253, 13.05]]}, "notes_on_the_results": {"known_limit": "Where our DFT code holds a lanthanide's 4f shell in the core, it uses pslibrary's PAW files with an added f projector. That projector was set by agreement with VASP, so a repeat in VASP isn't wholly independent. "}, "run_times": ["melt and quench of 2 cells with the learned potential PET-MAD, 64 runs (163 atoms): 2,043 to 5,479 s each on 4 vCPUs (AMD EPYC, Intel Xeon).", "r²SCAN relaxation in our DFT code, 127 runs (163 atoms): 131 to 1,026 s each on 16 vCPUs (AMD EPYC, Intel Xeon).", "HSE06 single point in our DFT code, 4 runs (163 atoms): 568 to 912 s each on 16 vCPUs (AMD EPYC, Intel Xeon)."]}